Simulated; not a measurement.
{"formula": "Bi2Cu(SeO3)4", "space_group": "P2_1/c", "property": "electric field gradients and quadrupole couplings", "method": {"name": "r²SCAN+U (U = 3 eV on Cu)", "program": "dft", "known_error": "In our tests on 74 crystals, none a known magnet or with a U, 83 quadrupole couplings lay typically 10% from the measured ones, but small ones can be far off, and in four salts with nearly degenerate d orbitals Fe's Mössbauer splittings were mostly 1.6 to 3 times too large."}, "notes": ["The gradients are for atoms at rest. Vzz is the tensor's principal value of largest size. A coupling is the size of eQVzz/h, for the isotope's tabulated quadrupole moment Q (Stone, IAEA, INDC(NDS)-0833, 2021, and for Bi arXiv:2503.19488). A site's number counts its element's sites in the structure's order. The gradients are calculated with harder PAW data than usual, which can change the gradients at elements other than Bi by about a tenth.", "Spin–orbit coupling is left out, which can move the gradients at and beside Bi. In our tests it moved some heavy elements' by next to nothing, and Bi's in Bi₂Se₃ by over half.", "The gradients are those of the magnetic state, whose order, uneven filling of the orbitals or slight distortion can give a site a gradient or an asymmetry that the structure's symmetry forbids. Where it makes a site's atoms differ, the largest is given. An NQR line leaves out the hyperfine field of that order, which would split it.", "The remaining notes are on the crystal's structure and ground state.", "In our tests on ten oxides and oxychlorides of divalent Cu, the gap in r²SCAN with a U missed measured ones by 0.4 eV on average, and was from 1.0 too narrow to 0.4 too wide.", "r²SCAN+U can choose the wrong magnetic order, or give one to a crystal that really has none.", "Where Cu is beyond divalent, the gap and the moments can be false: r²SCAN with a U gave both to LaCuO₃, whose films are paramagnetic metals (Wang et al., arXiv:2504.07369, 2025)."], "caution": "The crystal's structure or ground state is in some doubt; see the notes after the results.", "structure": {"cell": {"a": 10.614, "b": 7.293, "c": 8.171, "beta": 110.84}, "sites": [["Bi", "4e", 0.4016, 0.1193, 0.2517], ["Cu", "2a", 0, 0, 0], ["Se", "4e", 0.1317, 0.1662, 0.3863], ["Se", "4e", 0.3091, 0.6716, 0.3575], ["O", "4e", 0.0475, 0.1325, 0.8271], ["O", "4e", 0.1477, 0.1121, 0.1876], ["O", "4e", 0.2963, 0.2251, 0.4788], ["O", "4e", 0.3144, 0.6152, 0.562], ["O", "4e", 0.4079, 0.5157, 0.3062], ["O", "4e", 0.4193, 0.6442, 0.9171]], "relaxed_in": "r²SCAN+U (U = 3 eV on Cu)", "starting_structure": "a calculated one from the Materials Project"}, "values": {"sites": {"Bi": {"Vzz_1e21_V_per_m2": -13.2, "asymmetry": 0.45, "Vzz_axis": "at 24° to its shortest bond (to O)", "isotope": "209Bi", "quadrupole_coupling_size_MHz": 134, "highest_NQR_line_MHz": 22.0}, "Cu": {"Vzz_1e21_V_per_m2": -9.21, "asymmetry": 0.1, "isotope": "63Cu", "quadrupole_coupling_size_MHz": 49.0, "highest_NQR_line_MHz": 24.6}, "Se1": {"Vzz_1e21_V_per_m2": -35.4, "asymmetry": 0.18}, "Se2": {"Vzz_1e21_V_per_m2": -35.6, "asymmetry": 0.07}, "O1": {"Vzz_1e21_V_per_m2": 13.1, "asymmetry": 0.46, "isotope": "17O", "quadrupole_coupling_size_MHz": 8.13, "highest_NQR_line_MHz": 2.35}, "O2": {"Vzz_1e21_V_per_m2": 12.7, "asymmetry": 0.66, "isotope": "17O", "quadrupole_coupling_size_MHz": 7.89, "highest_NQR_line_MHz": 2.21}, "O3": {"Vzz_1e21_V_per_m2": 13.7, "asymmetry": 0.5, "isotope": "17O", "quadrupole_coupling_size_MHz": 8.45, "highest_NQR_line_MHz": 2.43}, "O4": {"Vzz_1e21_V_per_m2": 14.3, "asymmetry": 0.38, "isotope": "17O", "quadrupole_coupling_size_MHz": 8.87, "highest_NQR_line_MHz": 2.59}, "O5": {"Vzz_1e21_V_per_m2": 14.0, "asymmetry": 0.47, "isotope": "17O", "quadrupole_coupling_size_MHz": 8.65, "highest_NQR_line_MHz": 2.49}, "O6": {"Vzz_1e21_V_per_m2": 13.2, "asymmetry": 0.42, "isotope": "17O", "quadrupole_coupling_size_MHz": 8.19, "highest_NQR_line_MHz": 2.38}}}, "ground_state": {"method": "r²SCAN+U", "program": "dft", "energy_above_hull_meV_per_atom": 0, "magnetic_order": "ferromagnetic", "kind_of_order_is_decided_in_this_method": false}, "notes_on_the_results": {"notes": ["By Löwdin's projections, Bi's p orbital along the axis of Vzz holds 0.52 electrons, and the two across it 0.48 each on average. These counts move charge from anions to cations, so they compare only between sites with like neighbours, and to about 0.03 electron. In our tests an imbalance of under 0.2 electron followed the gradient poorly.", "The remaining notes are on the crystal's structure and ground state.", "The magnetic order is undecided, since the lowest states are too close to rank with confidence.", "The electrons with a U may settle in several states, and this is the lowest that a search found in this cell."]}, "run_times": {"this_property": ["r²SCAN+U single point with electric field gradients (38 atoms, 72 k-points, spin-polarised, 800 eV cutoff): 4.3 min on 16 vCPUs (AMD EPYC).", "r²SCAN+U single point (38 atoms, 72 k-points, spin-polarised): 2.1 min on 16 vCPUs (AMD EPYC).", "Together these used 1.7 vCPU-hours."]}}